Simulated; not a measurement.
{"formula": "C28H24Cd2N6O12", "space_group": "P-1", "property": "electric field gradients and quadrupole couplings", "method": {"name": "r²SCAN+rVV10", "program": "dft", "known_error": "In our tests on 74 crystals, 83 quadrupole couplings of various elements lay typically 10% from the measured ones, and within 25% four times in five, though small ones can be far off."}, "notes": ["The gradients are for atoms at rest. Vzz is the tensor's principal value of largest size. A coupling is the size of eQVzz/h, for the isotope's tabulated quadrupole moment Q (Stone, IAEA, INDC(NDS)-0833, 2021). A site's number counts its element's sites in the structure's order.", "Our tests had no ²H, and no ¹⁴N in a molecule. Where water or a CH₃, NH₃ or NH₄ group turns, a measured coupling is an average, and can be far smaller.", "The remaining notes are on the crystal's structure and ground state.", "The gap in r²SCAN+rVV10 is typically 20 to 30% too narrow, by our tests."], "caution": "Some of these results are doubtful; see the notes after them.", "values": {"sites": {"N1": {"Vzz_1e21_V_per_m2": -7.46, "asymmetry": 0.13, "Vzz_axis": "at 58° to its shortest bond (to C)", "isotope": "14N", "quadrupole_coupling_size_MHz": 3.68, "highest_NQR_line_MHz": 2.88}, "N2": {"Vzz_1e21_V_per_m2": 0.46, "asymmetry": 0.42, "Vzz_axis": "at 74° to its shortest bond (to O)", "isotope": "14N", "quadrupole_coupling_size_MHz": 0.228, "highest_NQR_line_MHz": 0.195}, "N3": {"Vzz_1e21_V_per_m2": -7.34, "asymmetry": 0.11, "Vzz_axis": "at 57° to its shortest bond (to C)", "isotope": "14N", "quadrupole_coupling_size_MHz": 3.63, "highest_NQR_line_MHz": 2.82}, "H1": {"Vzz_1e21_V_per_m2": 2.69, "asymmetry": 0.07, "isotope": "2H", "quadrupole_coupling_size_MHz": 0.186, "highest_NQR_line_MHz": 0.143}, "H2": {"Vzz_1e21_V_per_m2": 2.76, "asymmetry": 0.05, "isotope": "2H", "quadrupole_coupling_size_MHz": 0.191, "highest_NQR_line_MHz": 0.145}, "H3": {"Vzz_1e21_V_per_m2": 3.41, "asymmetry": 0.13, "isotope": "2H", "quadrupole_coupling_size_MHz": 0.236, "highest_NQR_line_MHz": 0.184}, "H4": {"Vzz_1e21_V_per_m2": 2.82, "asymmetry": 0.07, "isotope": "2H", "quadrupole_coupling_size_MHz": 0.195, "highest_NQR_line_MHz": 0.149}, "H5": {"Vzz_1e21_V_per_m2": 2.82, "asymmetry": 0.07, "isotope": "2H", "quadrupole_coupling_size_MHz": 0.195, "highest_NQR_line_MHz": 0.15}, "H6": {"Vzz_1e21_V_per_m2": 2.94, "asymmetry": 0.06, "isotope": "2H", "quadrupole_coupling_size_MHz": 0.203, "highest_NQR_line_MHz": 0.155}, "H7": {"Vzz_1e21_V_per_m2": 2.84, "asymmetry": 0.05, "isotope": "2H", "quadrupole_coupling_size_MHz": 0.196, "highest_NQR_line_MHz": 0.15}, "H8": {"Vzz_1e21_V_per_m2": 2.66, "asymmetry": 0.02, "isotope": "2H", "quadrupole_coupling_size_MHz": 0.184, "highest_NQR_line_MHz": 0.139}, "H9": {"Vzz_1e21_V_per_m2": 2.88, "asymmetry": 0.16, "isotope": "2H", "quadrupole_coupling_size_MHz": 0.199, "highest_NQR_line_MHz": 0.157}, "H10": {"Vzz_1e21_V_per_m2": 2.91, "asymmetry": 0.05, "isotope": "2H", "quadrupole_coupling_size_MHz": 0.201, "highest_NQR_line_MHz": 0.153}, "H11": {"Vzz_1e21_V_per_m2": 2.73, "asymmetry": 0.03, "isotope": "2H", "quadrupole_coupling_size_MHz": 0.189, "highest_NQR_line_MHz": 0.143}, "H12": {"Vzz_1e21_V_per_m2": 2.78, "asymmetry": 0.03, "isotope": "2H", "quadrupole_coupling_size_MHz": 0.192, "highest_NQR_line_MHz": 0.146}, "Cd": {"Vzz_1e21_V_per_m2": -6.3, "asymmetry": 0.34}, "C1": {"Vzz_1e21_V_per_m2": 2.87, "asymmetry": 0.12}, "C2": {"Vzz_1e21_V_per_m2": 2.22, "asymmetry": 0.85}, "C3": {"Vzz_1e21_V_per_m2": 3.14, "asymmetry": 0.37}, "C4": {"Vzz_1e21_V_per_m2": 3.83, "asymmetry": 0.15}, "C5": {"Vzz_1e21_V_per_m2": 2.2, "asymmetry": 0.92}, "C6": {"Vzz_1e21_V_per_m2": 3.45, "asymmetry": 0.67}, "C7": {"Vzz_1e21_V_per_m2": 2.84, "asymmetry": 0.18}, "C8": {"Vzz_1e21_V_per_m2": 2.98, "asymmetry": 0.38}, "C9": {"Vzz_1e21_V_per_m2": 2.9, "asymmetry": 0.14}, "C10": {"Vzz_1e21_V_per_m2": 3.24, "asymmetry": 0.64}, "C11": {"Vzz_1e21_V_per_m2": 3.96, "asymmetry": 0.44}, "C12": {"Vzz_1e21_V_per_m2": 4.09, "asymmetry": 0.14}, "C13": {"Vzz_1e21_V_per_m2": 2.99, "asymmetry": 0.15}, "C14": {"Vzz_1e21_V_per_m2": -1.1, "asymmetry": 0.75}, "O1": {"Vzz_1e21_V_per_m2": 21.3, "asymmetry": 0.74, "isotope": "17O", "quadrupole_coupling_size_MHz": 13.2, "highest_NQR_line_MHz": 3.64}, "O2": {"Vzz_1e21_V_per_m2": 21.8, "asymmetry": 0.59, "isotope": "17O", "quadrupole_coupling_size_MHz": 13.5, "highest_NQR_line_MHz": 3.83}, "O3": {"Vzz_1e21_V_per_m2": 10.2, "asymmetry": 0.78, "isotope": "17O", "quadrupole_coupling_size_MHz": 6.29, "highest_NQR_line_MHz": 1.72}, "O4": {"Vzz_1e21_V_per_m2": -21.0, "asymmetry": 0.98, "isotope": "17O", "quadrupole_coupling_size_MHz": 13.0, "highest_NQR_line_MHz": 3.46}, "O5": {"Vzz_1e21_V_per_m2": -13.0, "asymmetry": 0.68, "isotope": "17O", "quadrupole_coupling_size_MHz": 8.07, "highest_NQR_line_MHz": 2.25}, "O6": {"Vzz_1e21_V_per_m2": -12.9, "asymmetry": 0.36, "isotope": "17O", "quadrupole_coupling_size_MHz": 7.99, "highest_NQR_line_MHz": 2.34}}}, "structure": {"cell": {"a": 7.646, "b": 9.205, "c": 11.159, "alpha": 102.71, "beta": 105.83, "gamma": 105.81}, "sites": [["N", "2i", 0.0431, 0.2803, 0.2762], ["N", "2i", 0.1097, 0.3842, 0.6834], ["N", "2i", 0.2228, 0.0212, 0.7953], ["H", "2i", 0.0805, 0.7813, 0.1607], ["H", "2i", 0.1627, 0.4598, 0.0129], ["H", "2i", 0.2431, 0.6269, 0.6139], ["H", "2i", 0.2614, 0.4782, 0.4155], ["H", "2i", 0.3245, 0.052, 0.2243], ["H", "2i", 0.3465, 0.6053, 0.2546], ["H", "2i", 0.3567, 0.2153, 0.7505], ["H", "2i", 0.3477, 0.843, 0.4011], ["H", "2i", 0.4057, 0.7418, 0.5827], ["H", "2i", 0.4477, 0.6181, 0.0159], ["H", "2i", 0.4789, 0.0165, 0.6345], ["H", "2i", 0.5094, 0.2687, 0.1617], ["Cd", "2i", 0.0549, 0.8464, 0.578], ["C", "2i", 0.0159, 0.7388, 0.9519], ["C", "2i", 0.0545, 0.8006, 0.8526], ["C", "2i", 0.1172, 0.8304, 0.0871], ["C", "2i", 0.1306, 0.4114, 0.088], ["C", "2i", 0.1952, 0.9583, 0.8901], ["C", "2i", 0.1825, 0.4203, 0.3112], ["C", "2i", 0.2308, 0.4905, 0.2198], ["C", "2i", 0.2511, 0.9787, 0.1222], ["C", "2i", 0.2937, 0.0457, 0.0253], ["C", "2i", 0.3449, 0.169, 0.8303], ["C", "2i", 0.3569, 0.1375, 0.5094], ["C", "2i", 0.428, 0.2003, 0.0591], ["C", "2i", 0.4527, 0.2624, 0.9611], ["C", "2i", 0.4931, 0.9337, 0.4413], ["O", "2i", 0.0167, 0.7498, 0.3425], ["O", "2i", 0.1456, 0.422, 0.5872], ["O", "2i", 0.1916, 0.0796, 0.5201], ["O", "2i", 0.1971, 0.4756, 0.7967], ["O", "2i", 0.2983, 0.7378, 0.6173], ["O", "2i", 0.396, 0.2423, 0.4571]], "relaxed_in": "r²SCAN+rVV10", "starting_structure": "a measured one from the Crystallography Open Database"}, "ground_state": {"method": "r²SCAN+rVV10", "program": "dft", "energy_above_hull_meV_per_atom": 274, "magnetic_order": "none"}, "notes_on_the_results": {"notes": ["By Löwdin's projections, N1's p orbital along the axis of Vzz holds 1.59 electrons, and the two across it 1.18 each on average; N2's p orbital along the axis of Vzz holds 0.98 electrons, and the two across it 1.07 each on average; N3's p orbital along the axis of Vzz holds 1.59 electrons, and the two across it 1.19 each on average. These counts move charge from anions to cations, so they compare only between sites with like neighbours, and to about 0.03 electron. In our tests such counts followed large changes of a gradient, but not always those of about 10%.", "Where the asymmetry is near 1, Vzz's sign and axis say little."]}, "run_times": {"this_property": ["r²SCAN+rVV10 single point with electric field gradients (72 atoms, 60 k-points): 26 s on 16 vCPUs (AMD EPYC).", "r²SCAN+rVV10 single point (72 atoms, 60 k-points): 51 s on 16 vCPUs (AMD EPYC).", "Together these used 21 vCPU-minutes."]}}